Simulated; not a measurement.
{"series": "Scattering at the faces of Cu (fcc), with a thin quenched layer of SiOCH", "what_changes": "the face", "about": "These values are gathered from the members' own records, and the series may have further members that aren't given here. A pair of members is compared in the methods that have both. The methods disagree on it if two put it in opposite orders, each by more than any stated margin, and it's otherwise too close to tell if one is within that margin. Signs are counted likewise. A percentage is null where the mean size is within the margin. Agreement between methods doesn't show that they're right.", "quantities": [{"quantity": "drift_lost", "methods_and_checks": ["Plane-wave PAW DFT in the DFT code gave the probabilities with which the face reflects each Bloch state at the Fermi level of a half-infinite crystal into each other one. Boltzmann's equation then gave what that costs a current along the face, with the crystal's own band velocities and one mean free path for all states. Nothing is fitted. Structures were relaxed in r²SCAN (with rVV10 under a sheet), in cells about 1 nm wide, but for steps and ordered layers. A learned potential first relaxed any defects and roughness, and annealed or melted any cover that was laid at random, which may have ordered. All methods share those structures. Faces and their endings were chosen by their geometry, and not by their energies. drift_lost is 0 for a face that keeps every electron's velocity along it, and 1 for a diffuse one, and it passes 1 where electrons are turned back. One minus it is the specularity that gives a thick film the same resistivity under Fuchs' boundary condition on this crystal's own Fermi surface. That isn't the one that the free-electron formula would fit, nor the share that keeps its wavevector. The added resistivity times the thickness is for one such face on a film that is much thicker than the mean free path, and doesn't depend on that path. Both are means over the current's directions in the face, unless one is named. A point defect's cross-section is the rise in drift_lost over the flat bare face's, times the area for each defect. The atoms are frozen. Left out are roughness on scales beyond the cell, any conduction by surface states or by a covering layer itself, collisions while an electron lingers at the face, and a thin film's own quantised bands. This method missed its lab check. The main method differed from 14 measured rises in resistivity of thin single-crystal films, of 6 elemental metals, by a factor of 1.8 on average (all too low), with a guessed roughness or cover and the other face diffuse. In the one magnet it was over fourfold too low. It differed from 12 measured effects of covering or roughening a face by a factor of 2.0 on average, and on differences between one metal's covers did hardly better than predicting none. Nearly all of those measurements are from one laboratory. No compound has a firm check. Earlier calculations of scattering at faces missed too. For adsorbates in eight small cells, a cutoff of 570 eV, a thicker slab and a denser self-consistent mesh each moved drift_lost by at most 1.5%, four times the summed k-points by at most 3% (but one bare face's by 7%), and a deeper and finer relaxation by at most 6%. Cells 1.5 times as wide moved it by at most 3% for four rough faces and by +13% for an oxidised one, and raised four lone adsorbates' cross-sections by 0 to 23%. A smearing of 0.2 eV can itself change a face's reflections. Quantum wave packets, in tight-binding models fitted to DFT, were run on wide unrelaxed films 4 to 10 nm thick, with a lifetime of 15 fs. Their rise over the bulk's resistivity was the following multiple of this model's for the same finite film: 1.07 to 1.4 for rough Cu(111) and Cu(100), 1.4 to 1.6 for rough Rh(111), 1.6 to 2.4 for rough Mo(100), 0.8 to 0.9 for flat Cu(111), 1.2 to 1.3 for flat Rh(111), and 1.6 to 1.9 for flat Mo(100). On flat Cu(100) they gave a rise of 2 to 4%, where this model gives under 0.5%."], "members": [{"member": "Cu(111)", "note": "Its two samples' drift_lost differs by 0.08.", "r²SCAN": 0.981, "PBEsol": 0.965, "LAK": 0.985}, {"member": "Cu(100)"}, {"member": "Cu(110)"}]}, {"quantity": "one face's added resistivity times the film's thickness, in µΩ cm nm", "methods_and_checks": ["Plane-wave PAW DFT in the DFT code gave the probabilities with which the face reflects each Bloch state at the Fermi level of a half-infinite crystal into each other one. Boltzmann's equation then gave what that costs a current along the face, with the crystal's own band velocities and one mean free path for all states. Nothing is fitted. Structures were relaxed in r²SCAN (with rVV10 under a sheet), in cells about 1 nm wide, but for steps and ordered layers. A learned potential first relaxed any defects and roughness, and annealed or melted any cover that was laid at random, which may have ordered. All methods share those structures. Faces and their endings were chosen by their geometry, and not by their energies. drift_lost is 0 for a face that keeps every electron's velocity along it, and 1 for a diffuse one, and it passes 1 where electrons are turned back. One minus it is the specularity that gives a thick film the same resistivity under Fuchs' boundary condition on this crystal's own Fermi surface. That isn't the one that the free-electron formula would fit, nor the share that keeps its wavevector. The added resistivity times the thickness is for one such face on a film that is much thicker than the mean free path, and doesn't depend on that path. Both are means over the current's directions in the face, unless one is named. A point defect's cross-section is the rise in drift_lost over the flat bare face's, times the area for each defect. The atoms are frozen. Left out are roughness on scales beyond the cell, any conduction by surface states or by a covering layer itself, collisions while an electron lingers at the face, and a thin film's own quantised bands. This method missed its lab check. The main method differed from 14 measured rises in resistivity of thin single-crystal films, of 6 elemental metals, by a factor of 1.8 on average (all too low), with a guessed roughness or cover and the other face diffuse. In the one magnet it was over fourfold too low. It differed from 12 measured effects of covering or roughening a face by a factor of 2.0 on average, and on differences between one metal's covers did hardly better than predicting none. Nearly all of those measurements are from one laboratory. No compound has a firm check. Earlier calculations of scattering at faces missed too. For adsorbates in eight small cells, a cutoff of 570 eV, a thicker slab and a denser self-consistent mesh each moved drift_lost by at most 1.5%, four times the summed k-points by at most 3% (but one bare face's by 7%), and a deeper and finer relaxation by at most 6%. Cells 1.5 times as wide moved it by at most 3% for four rough faces and by +13% for an oxidised one, and raised four lone adsorbates' cross-sections by 0 to 23%. A smearing of 0.2 eV can itself change a face's reflections. Quantum wave packets, in tight-binding models fitted to DFT, were run on wide unrelaxed films 4 to 10 nm thick, with a lifetime of 15 fs. Their rise over the bulk's resistivity was the following multiple of this model's for the same finite film: 1.07 to 1.4 for rough Cu(111) and Cu(100), 1.4 to 1.6 for rough Rh(111), 1.6 to 2.4 for rough Mo(100), 0.8 to 0.9 for flat Cu(111), 1.2 to 1.3 for flat Rh(111), and 1.6 to 1.9 for flat Mo(100). On flat Cu(100) they gave a rise of 2 to 4%, where this model gives under 0.5%."], "members": [{"member": "Cu(111)", "note": "Its two samples' drift_lost differs by 0.08.", "r²SCAN": 11.44, "PBEsol": 11.15, "LAK": 11.57}, {"member": "Cu(100)"}, {"member": "Cu(110)"}]}]}